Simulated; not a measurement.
{"formula": "Ti2Mn2Co2GeSi", "space_group": "P-4m2", "property": "relaxed structure and formation energy", "method": {"name": "r²SCAN", "program": "dft", "known_error": "On alloys and other crystals with few anions or none in our tests, it missed measured formation enthalpies by 0.05 eV per atom and volumes by 1.5% on average. Its competing phases and elements may have used any of our builds. Put on one zero, their energies agreed within 0.13 meV per atom in nine of ten, but about one magnetic run in fifty ended in another state."}, "notes": ["A learned potential took the relaxation's first steps, and DFT finished it. No distortion of lower symmetry was looked for, except any that an order of spins or orbitals brings, so the crystal may be unstable against one.", "The hull is built from a list of measured and predicted phases of these elements, in the same method. Most of those were relaxed by a learned potential and then loosely by DFT, which in a few left the potential's cell as it was.", "In our tests the cohesive energies of 22 transition metals missed by 0.4 eV per atom on average, and a compound carries its elements' errors in proportion.", "A label such as Ti1 counts that element's sites, in the structure's order.", "Our list of phases has no other structure of this formula, so none was compared.", "r²SCAN puts the magnetic metals Cr, Fe and Co too low in energy beside many of their compounds, so one that has been made can seem unstable, most of all where that element is among its competing phases. In our tests, the formation energies of CoSb, Co₂P, Zr₂Co, HfCo₂, FeGe, FeSi and Cr₃Si lay about 0.1 to 0.2 eV per atom above measured ones, but those of Pt's alloys with Cr or Fe (CrPt₃, FePt, FePt₃ and Fe₃Pt) lay about as far below.", "In an intermetallic compound, boride, carbide or silicide of a transition metal, the gap in r²SCAN can be too wide as well as too narrow."], "caution": "Some of these results are doubtful; see the notes after them.", "values": {"formation_energy_eV_per_atom": -0.433, "energy_above_hull_meV_per_atom": 147, "cohesive_energy_eV_per_atom": 4.66, "band_gap_eV": 0.46, "gap_is_direct": true, "least_direct_gap_eV": 0.46, "density_g_per_cm3": 7.52, "volume_Å3_per_atom": 11.71, "magnetic_order": "none", "dimensions_of_bonding": 3, "is_polar": false, "nearest_neighbours_Å": {"Co–Si": 2.46, "Ti–Co": 2.46, "Ti–Mn": 2.46, "Mn–Ge": 2.49}, "neighbours": {"Ti1": "4 Mn at 2.49 Å, 4 Co at 2.49 Å, 4 Ge at 2.86 Å and 2 Si at 2.86 Å", "Ti2": "4 Co at 2.46 Å, 4 Mn at 2.46 Å, 4 Si at 2.86 Å and 2 Ge at 2.86 Å", "Mn": "4 Ti (2 at 2.46 and 2 at 2.49 Å), 2 Si at 2.46 Å, 2 Ge at 2.49 Å and 6 Co (1 at 2.81, 4 at 2.86 and 1 at 2.91 Å)", "Co": "4 Ti (2 at 2.46 and 2 at 2.49 Å), 2 Si at 2.46 Å, 2 Ge at 2.49 Å and 6 Mn (1 at 2.81, 4 at 2.86 and 1 at 2.91 Å)", "Ge": "4 Mn at 2.49 Å, 4 Co at 2.49 Å and 6 Ti at 2.86 Å", "Si": "4 Co at 2.46 Å, 4 Mn at 2.46 Å and 6 Ti at 2.86 Å"}, "lowest_mixture_of_other_formulas": [{"formula": "Co2TiSi", "space_group": "Fm-3m", "share_of_atoms": 0.4, "formation_energy_eV_per_atom": -0.685, "structure_is_from": "the Materials Project"}, {"formula": "TiMnGe", "space_group": "P-62m", "share_of_atoms": 0.225, "formation_energy_eV_per_atom": -0.582, "structure_is_from": "the Materials Project"}, {"formula": "Ti3Mn3Ge2Si", "space_group": "P-62m", "share_of_atoms": 0.225, "formation_energy_eV_per_atom": -0.626, "structure_is_from": "OQMD"}, {"formula": "Mn2Co", "space_group": "I4/mmm", "share_of_atoms": 0.15, "formation_energy_eV_per_atom": -0.227, "structure_is_from": "our own calculations"}], "energy_above_that_mixture_meV_per_atom": 147}, "structure": {"cell": {"a": 4.045, "c": 5.727}, "sites": [["Ti", "1a", 0, 0, 0], ["Ti", "1c", 0.5, 0.5, 0.5], ["Mn", "2g", 0, 0.5, 0.2541], ["Co", "2g", 0, 0.5, 0.7451], ["Ge", "1b", 0.5, 0.5, 0], ["Si", "1d", 0, 0, 0.5]], "relaxed_in": "r²SCAN", "before_relaxation": {"source": "a calculated one from the Open Quantum Materials Database", "space_group": "P-4m2", "cell": {"a": 4.072, "c": 5.763}, "sites": [["Ti", "1a", 0, 0, 0], ["Ti", "1c", 0.5, 0.5, 0.5], ["Mn", "2g", 0, 0.5, 0.2546], ["Co", "2g", 0, 0.5, 0.7454], ["Ge", "1b", 0.5, 0.5, 0], ["Si", "1d", 0, 0, 0.5]]}}, "notes_on_the_results": {"notes": ["With a gap as narrow as this crystal's, r²SCAN can put the wrong valley lowest, as it does in Ge.", "The formation energy is relative to ω-Ti (lower in r²SCAN than its usual form), antiferromagnetic δ-Mn (lower in r²SCAN than its usual form), ferromagnetic fcc Co (lower in r²SCAN than its usual form), diamond Ge and diamond Si.", "No lower state came from starting with parallel or opposed spins.", "The band gap is direct, at Γ."]}, "run_times": {"relaxation_and_ground_state": ["The learned potential PET-OMat, first guess at the structure, which DFT may not use (8 atoms): 8 s on 4 vCPUs (AMD EPYC).", "r²SCAN single point, 7 runs: from 7 s (8 atoms, 245 k-points, light settings) to 79 s (16 atoms, 196 k-points, spin-polarised, light settings) on 4 vCPUs (AMD EPYC), summing to 3.1 min.", "r²SCAN single point (16 atoms, 200 k-points, spin-polarised, light settings): 33 s on 16 vCPUs (AMD EPYC).", "r²SCAN relaxation (8 atoms, 245 k-points, 6 steps): 16 s on 4 vCPUs (AMD EPYC).", "r²SCAN single point, 2 runs (8 atoms, spin-polarised, light settings): 42 s (392 k-points) and 48 s (400 k-points) on 4 vCPUs (AMD EPYC).", "r²SCAN single point with band energies, 2 runs (8 atoms, 256 k-points): 9 s (bands at 15 k-points) and 19 s (bands at 144 k-points) on 4 vCPUs (AMD EPYC).", "Together these used 31 vCPU-minutes."]}}